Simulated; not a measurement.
{"material": "ScRh on Si(001)", "family": "metallic compounds on silicon and germanium", "design": {"semiconductor": "Si", "face": "(001)", "contact": "ScRh"}, "name": "ScRh on Si(001)", "semiconductor": "Si", "semiconductor_face": "(001)", "contact": "ScRh", "contact_structure": "relaxed from COD 2310892", "contact_space_group": "Pm-3m", "spin": "none, so any magnetic order is left out", "terminating_element": null, "segregated_element": null, "method": "Periodic cells of alternating semiconductor and contact, each with two interfaces and its own orientation of the contact, which takes the strain. The learned potential PET-MAD chose each cell's endings and arrangement. Our DFT code then relaxed all but the semiconductor's middle in r²SCAN (PAW, 480 eV). A barrier joins r²SCAN's Fermi level to the bulk's HSE06 band edges through the electrostatic potential in that middle, with spin–orbit coupling in the valence edge. It and the interface energy are means of the cell's two interfaces. The interface energy is against the bulk semiconductor and the strained contact, whose strain energy is the learned potential's, at the chemical potentials given, and against the pure element for any added atoms. A relaxation has settled once its forces are under 0.12 eV/Å and the next step promises under 0.03 eV, or once they are under 0.35 eV/Å and two steps have gained under 0.03 eV.", "check_against_measurements": {"summary": "This method failed its comparison with measurements on such contacts. Against published barriers of 12 compound contacts on Si and Ge, half of them sputtered nitrides and most with one reading, it was 0.30 eV off (root mean square). The difference between two contacts was 0.36 eV off, which is worse than the 0.26 eV of predicting none, and had the right sign in only 7 of 18 pairs that differ by 0.2 eV or more. Three of the nitrides, including the worst miss, had an amorphous layer at the interface, which the calculation lacks, but it fails without them too. SiGe and interface energies are unchecked. So these values are this method's, and aren't known to be a real contact's.", "properties": {}}, "notes": ["every interface is clean and at 0 K; the search lets the outer 3 to 4 Å of each crystal mix, which for a reactive metal can take up most or all of the contact, as that may be only 11 Å thick", "the search is short and can miss the lowest arrangement, and the barriers have no image lowering or band bending", "the k-mesh is shifted to leave out the zone's centre, so states at a band's very edge aren't sampled; a negative barrier means that the Fermi level lies in the band, and its size is rough", "VASP supplied the band edges' small steps from the k-mesh to the true extrema, and the spin–orbit shift"], "caution": "Some of these results are doubtful; see the notes after them.", "electron_barrier_eV": 0.27, "hole_barrier_eV": 0.85, "hse06_band_gap_eV": 1.12, "interface_energy_J_per_m2": 0.39, "values_are": "means over the cells", "cells_without_a_result": 0, "barrier_standard_error_eV": 0.08, "barrier_standard_error_is": "from the 0.14 eV by which such a contact's cells usually scatter", "chemical_potentials_against_the_elements_eV": {"Si": 0.0, "Sc": -1.09, "Rh": -1.09}, "cells": [{"contact_face": "(111)", "contact_strains_percent": [1.7, -2.2], "area_angstrom2": 88.8, "formula": "Rh35Sc33Si106", "electron_barrier_eV": 0.22, "hole_barrier_eV": 0.9, "interface_energy_J_per_m2": 0.19, "rough_electron_barriers_at_the_semiconductors_upper_and_lower_faces_from_the_field_in_its_middle_eV": [0.1, 0.34], "k_mesh": [4, 2, 1], "largest_force_eV_per_angstrom": 0.077, "relaxation_settled": true, "thickest_mixed_layer_angstrom": 1.7, "contact_atoms": 68, "contact_atoms_over_3.6_angstrom_from_the_semiconductors": 35, "structure_from_the_learned_potential": {"lattice_angstrom": [[-7.693, 0.0, 0.0], [-3.846, -11.539, 0.0], [2.645, 0.417, 36.102]], "species": ["Sc", "Sc", "Sc", "Sc", "Sc", "Rh", "Rh", "Rh", "Rh", "Rh", "Sc", "Sc", "Sc", "Sc", "Sc", "Rh", "Rh", "Rh", "Rh", "Rh", "Si", "Si", "Si", "Si", "Si", "Sc", "Si", "Si", "Si", "Si", "Si", "Si", "Si", "Si", "Si", "Si", "Si", "Si", "Si", "Si", "Si", "Si", "Si", "Si", "Si", "Si", "Si", "Si", "Si", "Si", "Si", "Si", "Si", "Si", "Si", "Si", "Si", "Si", "Si", "Si", "Si", "Si", "Si", "Si", "Si", "Si", "Si", "Si", "Si", "Si", "Si", "Si", "Si", "Si", "Si", "Si", "Si", "Si", "Si", "Si", "Si", "Si", "Si", "Si", "Si", "Si", "Si", "Si", "Si", "Si", "Si", "Si", "Si", "Si", "Si", "Si", "Si", "Si", "Si", "Si", "Si", "Si", "Si", "Si", "Si", "Si", "Si", "Si", "Si", "Si", "Si", "Si", "Si", "Si", "Si", "Si", "Si", "Si", "Si", "Si", "Si", "Si", "Sc", "Sc", "Si", "Si", "Si", "Rh", "Si", "Si", "Rh", "Rh", "Rh", "Rh", "Sc", "Sc", "Sc", "Sc", "Sc", "Rh", "Rh", "Rh", "Rh", "Rh", "Sc", "Sc", "Sc", "Sc", "Sc", "Rh", "Rh", "Rh", "Rh", "Rh", "Sc", "Sc", "Sc", "Sc", "Sc", "Rh", "Rh", "Rh", "Rh", "Rh", "Sc", "Sc", "Sc", "Sc", "Sc", "Rh", "Rh", "Rh", "Rh", "Rh"], "cartesian_positions_angstrom": [[-7.077, -11.533, -15.313], [-7.133, -2.349, -15.255], [-3.278, -9.191, -15.271], [-3.279, -4.644, -15.134], [-7.124, -6.906, -15.147], [-4.564, -2.347, -14.376], [-8.409, -9.187, -14.39], [-4.486, -11.535, -14.298], [-4.542, -6.999, -14.157], [-8.388, -4.545, -14.15], [-9.56, -11.538, -13.505], [-2.038, -2.132, -13.256], [-5.884, -9.403, -13.262], [-9.694, -6.802, -13.042], [-5.851, -4.742, -13.033], [-7.03, -2.215, -12.511], [-3.189, -9.322, -12.517], [-3.184, -4.34, -12.379], [-7.03, -7.198, -12.381], [-3.325, 0.001, -11.89], [-4.626, -2.344, -12.034], [-8.473, -9.195, -12.045], [-4.615, -7.383, -11.757], [-8.46, -4.15, -11.754], [-0.743, 0.007, -11.808], [-5.959, 0.006, -10.564], [-3.777, -5.62, -10.413], [-7.621, -5.911, -10.412], [-3.939, -9.525, -10.282], [-7.793, -1.992, -10.282], [-7.585, -10.064, -10.045], [-3.739, -1.467, -10.042], [-9.566, -5.865, -9.002], [-5.719, -5.669, -8.999], [-9.655, -9.606, -8.778], [-5.811, -1.921, -8.778], [-5.725, -9.562, -8.78], [-1.881, -1.972, -8.776], [-5.756, -7.578, -7.533], [-1.911, -3.957, -7.533], [-9.602, -7.66, -7.486], [-5.757, -3.87, -7.488], [-1.887, 0.004, -7.464], [-5.836, 0.004, -7.416], [-7.667, -7.678, -6.136], [-7.698, -3.854, -6.137], [-3.849, -7.684, -6.137], [-3.821, -3.86, -6.137], [-3.842, 0.001, -6.131], [-0.031, 0.001, -6.064], [-7.693, -5.77, -4.76], [-7.693, -1.923, -4.76], [-3.846, -5.77, -4.76], [-3.846, -1.923, -4.76], [-7.693, -9.616, -4.76], [-3.846, -9.616, -4.76], [-5.77, -9.616, -3.4], [-5.77, -5.77, -3.4], [-9.616, -9.616, -3.4], [-1.923, -5.77, -3.4], [-1.923, -1.923, -3.4], [-5.77, -1.923, -3.4], [-5.77, -7.693, -2.04], [-5.77, -3.846, -2.04], [-9.616, -7.693, -2.04], [-1.923, -3.846, -2.04], [-1.923, 0.0, -2.04], [-5.77, 0.0, -2.04], [0.0, 0.0, -0.68], [-3.846, -7.693, -0.68], [-3.846, 0.0, -0.68], [-7.693, -7.693, -0.68], [-7.693, -3.846, -0.68], [-3.846, -3.846, -0.68], [-3.846, -9.616, 0.68], [-3.846, -5.77, 0.68], [-7.693, -9.616, 0.68], [-7.693, -5.77, 0.68], [-7.693, -1.923, 0.68], [-3.846, -1.923, 0.68], [-5.77, -1.923, 2.04], [-9.616, -9.616, 2.04], [-1.923, -1.923, 2.04], [-5.77, -9.616, 2.04], [-5.77, -5.77, 2.04], [-1.923, -5.77, 2.04], [-5.77, 0.0, 3.4], [-9.616, -7.693, 3.4], [-1.923, 0.0, 3.4], [-5.77, -7.693, 3.4], [-5.77, -3.846, 3.4], [-1.923, -3.846, 3.4], [-3.846, -3.846, 4.76], [-3.846, 0.0, 4.76], [-7.693, -3.846, 4.76], [0.0, 0.0, 4.76], [-3.846, -7.693, 4.76], [-7.693, -7.693, 4.76], [-3.857, -1.917, 6.127], [-7.704, -9.611, 6.127], [-7.638, -1.92, 6.066], [-3.871, -9.612, 6.121], [-3.879, -5.782, 6.151], [-7.68, -5.78, 6.144], [-1.852, -1.857, 7.388], [-9.642, -9.603, 7.475], [-5.791, -1.925, 7.488], [-9.622, -5.806, 7.496], [-5.787, -9.602, 7.498], [-5.788, -5.874, 7.551], [-1.834, -3.764, 8.708], [-5.779, -3.894, 8.798], [-9.668, -11.509, 8.83], [-5.716, -11.524, 8.822], [-9.697, -7.751, 8.922], [-5.844, -7.797, 8.986], [-3.901, -3.484, 10.075], [-3.922, -0.35, 10.073], [-7.531, -3.829, 10.327], [-11.447, -11.45, 10.354], [-7.76, -7.876, 10.413], [-3.998, -7.592, 10.449], [-9.62, -5.705, 10.517], [-1.749, -1.905, 10.644], [-6.948, -1.889, 11.899], [-3.111, -9.263, 11.845], [-7.022, -6.13, 11.885], [-4.383, -1.9, 11.85], [-6.971, -11.065, 12.104], [-3.18, -4.073, 12.238], [-4.523, -6.233, 12.425], [-8.424, -8.969, 12.449], [-8.378, -4.101, 12.58], [-4.546, -11.198, 12.581], [-5.715, -8.688, 13.139], [-9.523, -11.28, 13.33], [-5.728, -4.038, 13.36], [-9.63, -6.58, 13.443], [-2.024, -1.857, 13.597], [-3.197, -8.899, 14.261], [-7.03, -6.434, 14.291], [-7.113, -1.885, 14.39], [-7.012, -11.045, 14.454], [-3.18, -4.252, 14.558], [-4.496, -6.524, 15.282], [-8.29, -8.804, 15.267], [-4.444, -11.082, 15.346], [-8.302, -4.211, 15.393], [-4.514, -1.896, 15.394], [-9.584, -11.134, 16.195], [-5.745, -8.771, 16.156], [-9.598, -6.535, 16.22], [-5.751, -4.189, 16.247], [-1.951, -1.893, 16.284], [-3.202, -4.235, 17.264], [-7.052, -1.893, 17.208], [-7.024, -11.096, 17.187], [-3.176, -8.8, 17.149], [-7.035, -6.501, 17.186], [-4.489, -1.896, 18.108], [-4.458, -11.114, 18.087], [-8.318, -8.802, 18.07], [-4.472, -6.507, 18.116], [-8.318, -4.21, 18.154], [-9.601, -6.509, 19.062], [-5.768, -4.216, 19.073], [-1.913, -1.921, 19.016], [-9.58, -11.115, 18.994], [-5.742, -8.772, 18.973], [-3.193, -4.245, 20.074], [-7.048, -1.882, 19.997], [-7.002, -11.113, 19.919], [-3.198, -8.823, 19.97], [-7.038, -6.471, 20.046]]}, "structure_relaxed_in_r2scan": {"lattice_angstrom": [[-7.693, 0.0, 0.0], [-3.846, -11.539, 0.0], [2.692, 0.403, 36.125]], "species": ["Sc", "Sc", "Sc", "Sc", "Sc", "Rh", "Rh", "Rh", "Rh", "Rh", "Sc", "Sc", "Sc", "Sc", "Sc", "Rh", "Rh", "Rh", "Rh", "Rh", "Si", "Si", "Si", "Si", "Si", "Sc", "Si", "Si", "Si", "Si", "Si", "Si", "Si", "Si", "Si", "Si", "Si", "Si", "Si", "Si", "Si", "Si", "Si", "Si", "Si", "Si", "Si", "Si", "Si", "Si", "Si", "Si", "Si", "Si", "Si", "Si", "Si", "Si", "Si", "Si", "Si", "Si", "Si", "Si", "Si", "Si", "Si", "Si", "Si", "Si", "Si", "Si", "Si", "Si", "Si", "Si", "Si", "Si", "Si", "Si", "Si", "Si", "Si", "Si", "Si", "Si", "Si", "Si", "Si", "Si", "Si", "Si", "Si", "Si", "Si", "Si", "Si", "Si", "Si", "Si", "Si", "Si", "Si", "Si", "Si", "Si", "Si", "Si", "Si", "Si", "Si", "Si", "Si", "Si", "Si", "Si", "Si", "Si", "Si", "Si", "Si", "Si", "Sc", "Sc", "Si", "Si", "Si", "Rh", "Si", "Si", "Rh", "Rh", "Rh", "Rh", "Sc", "Sc", "Sc", "Sc", "Sc", "Rh", "Rh", "Rh", "Rh", "Rh", "Sc", "Sc", "Sc", "Sc", "Sc", "Rh", "Rh", "Rh", "Rh", "Rh", "Sc", "Sc", "Sc", "Sc", "Sc", "Rh", "Rh", "Rh", "Rh", "Rh", "Sc", "Sc", "Sc", "Sc", "Sc", "Rh", "Rh", "Rh", "Rh", "Rh"], "cartesian_positions_angstrom": [[-7.121, -11.531, -15.303], [-7.17, -2.354, -15.249], [-3.31, -9.184, -15.261], [-3.309, -4.651, -15.127], [-7.149, -6.893, -15.138], [-4.599, -2.355, -14.375], [-8.432, -9.188, -14.387], [-4.564, -11.536, -14.286], [-4.561, -6.998, -14.164], [-8.415, -4.552, -14.157], [-9.593, -11.536, -13.514], [-2.058, -2.143, -13.278], [-5.893, -9.393, -13.282], [-9.713, -6.812, -13.034], [-5.867, -4.723, -13.034], [-7.055, -2.229, -12.495], [-3.194, -9.302, -12.501], [-3.191, -4.334, -12.361], [-7.032, -7.201, -12.374], [-3.236, 0.007, -11.956], [-4.644, -2.315, -12.022], [-8.483, -9.212, -12.028], [-4.64, -7.367, -11.75], [-8.49, -4.17, -11.744], [-0.708, -0.001, -11.782], [-5.928, 0.001, -10.581], [-3.772, -5.628, -10.406], [-7.616, -5.911, -10.412], [-3.915, -9.532, -10.276], [-7.762, -2.009, -10.268], [-7.56, -10.128, -10.061], [-3.713, -1.405, -10.063], [-9.555, -5.874, -9.007], [-5.711, -5.664, -9.004], [-9.637, -9.611, -8.772], [-5.79, -1.924, -8.769], [-5.715, -9.567, -8.79], [-1.873, -1.97, -8.789], [-5.753, -7.58, -7.543], [-1.907, -3.958, -7.543], [-9.6, -7.658, -7.484], [-5.754, -3.878, -7.484], [-1.881, 0.001, -7.468], [-5.835, 0.003, -7.411], [-7.661, -7.682, -6.138], [-7.698, -3.848, -6.139], [-3.851, -7.69, -6.139], [-3.815, -3.858, -6.138], [-3.839, 0.0, -6.133], [-0.027, 0.0, -6.059], [-7.693, -5.77, -4.76], [-7.693, -1.923, -4.76], [-3.846, -5.77, -4.76], [-3.846, -1.923, -4.76], [-7.693, -9.616, -4.76], [-3.846, -9.616, -4.76], [-5.77, -9.616, -3.4], [-5.77, -5.77, -3.4], [-9.616, -9.616, -3.4], [-1.923, -5.77, -3.4], [-1.923, -1.923, -3.4], [-5.77, -1.923, -3.4], [-5.77, -7.693, -2.04], [-5.77, -3.846, -2.04], [-9.616, -7.693, -2.04], [-1.923, -3.846, -2.04], [-1.923, 0.0, -2.04], [-5.77, 0.0, -2.04], [0.0, 0.0, -0.68], [-3.846, -7.693, -0.68], [-3.846, 0.0, -0.68], [-7.693, -7.693, -0.68], [-7.693, -3.846, -0.68], [-3.846, -3.846, -0.68], [-3.846, -9.616, 0.68], [-3.846, -5.77, 0.68], [-7.693, -9.616, 0.68], [-7.693, -5.77, 0.68], [-7.693, -1.923, 0.68], [-3.846, -1.923, 0.68], [-5.77, -1.923, 2.04], [-9.616, -9.616, 2.04], [-1.923, -1.923, 2.04], [-5.77, -9.616, 2.04], [-5.77, -5.77, 2.04], [-1.923, -5.77, 2.04], [-5.77, 0.0, 3.4], [-9.616, -7.693, 3.4], [-1.923, 0.0, 3.4], [-5.77, -7.693, 3.4], [-5.77, -3.846, 3.4], [-1.923, -3.846, 3.4], [-3.846, -3.846, 4.76], [-3.846, 0.0, 4.76], [-7.693, -3.846, 4.76], [0.0, 0.0, 4.76], [-3.846, -7.693, 4.76], [-7.693, -7.693, 4.76], [-3.868, -1.917, 6.128], [-7.708, -9.613, 6.126], [-7.646, -1.923, 6.073], [-3.872, -9.616, 6.12], [-3.886, -5.78, 6.148], [-7.687, -5.777, 6.141], [-1.869, -1.847, 7.384], [-9.646, -9.61, 7.477], [-5.794, -1.924, 7.505], [-9.629, -5.812, 7.487], [-5.79, -9.598, 7.492], [-5.797, -5.873, 7.55], [-1.849, -3.764, 8.693], [-5.799, -3.899, 8.815], [-9.683, -11.504, 8.852], [-5.742, -11.515, 8.824], [-9.717, -7.754, 8.916], [-5.849, -7.8, 8.981], [-3.938, -3.5, 10.134], [-3.939, -0.324, 10.112], [-7.599, -3.774, 10.279], [-11.481, -11.445, 10.348], [-7.766, -7.868, 10.399], [-3.997, -7.61, 10.444], [-9.65, -5.707, 10.512], [-1.78, -1.905, 10.65], [-6.951, -1.848, 11.881], [-3.088, -9.249, 11.846], [-7.047, -6.181, 11.91], [-4.404, -1.892, 11.877], [-6.948, -11.035, 12.096], [-3.127, -4.044, 12.256], [-4.536, -6.209, 12.367], [-8.43, -8.916, 12.437], [-8.348, -4.126, 12.516], [-4.53, -11.175, 12.57], [-5.691, -8.668, 13.152], [-9.506, -11.257, 13.364], [-5.718, -4.038, 13.356], [-9.633, -6.567, 13.461], [-1.978, -1.845, 13.605], [-3.17, -8.88, 14.279], [-7.017, -6.41, 14.31], [-7.053, -1.883, 14.38], [-6.993, -11.054, 14.452], [-3.173, -4.229, 14.571], [-4.498, -6.516, 15.292], [-8.27, -8.8, 15.276], [-4.424, -11.07, 15.347], [-8.286, -4.201, 15.398], [-4.483, -1.895, 15.396], [-9.567, -11.121, 16.218], [-5.732, -8.778, 16.168], [-9.588, -6.532, 16.234], [-5.744, -4.196, 16.265], [-1.916, -1.885, 16.29], [-3.194, -4.233, 17.274], [-7.029, -1.891, 17.215], [-7.007, -11.102, 17.198], [-3.165, -8.797, 17.163], [-7.024, -6.503, 17.199], [-4.471, -1.898, 18.129], [-4.451, -11.122, 18.093], [-8.302, -8.808, 18.09], [-4.46, -6.512, 18.126], [-8.308, -4.213, 18.159], [-9.594, -6.51, 19.08], [-5.755, -4.226, 19.086], [-1.902, -1.928, 19.036], [-9.577, -11.123, 19.017], [-5.726, -8.782, 18.995], [-3.175, -4.246, 20.077], [-7.038, -1.902, 20.001], [-7.005, -11.126, 19.942], [-3.18, -8.824, 19.973], [-7.02, -6.491, 20.043]]}}, {"contact_face": "(110)", "contact_strains_percent": [3.8, -2.2], "area_angstrom2": 88.8, "formula": "Rh33Sc33Si108", "electron_barrier_eV": 0.34, "hole_barrier_eV": 0.78, "interface_energy_J_per_m2": 0.51, "k_mesh": [6, 2, 1], "largest_force_eV_per_angstrom": 0.113, "relaxation_settled": true, "thickest_mixed_layer_angstrom": 2.7, "contact_atoms": 66, "contact_atoms_over_3.6_angstrom_from_the_semiconductors": 29, "structure_from_the_learned_potential": {"lattice_angstrom": [[3.846, 3.846, 0.0], [-11.539, 11.539, 0.0], [-3.465, 4.982, 36.073]], "species": ["Sc", "Sc", "Rh", "Sc", "Sc", "Rh", "Rh", "Rh", "Sc", "Rh", "Sc", "Rh", "Si", "Si", "Sc", "Sc", "Rh", "Rh", "Sc", "Rh", "Sc", "Rh", "Rh", "Rh", "Si", "Si", "Si", "Si", "Si", "Sc", "Si", "Si", "Si", "Si", "Si", "Si", "Si", "Si", "Si", "Si", "Si", "Si", "Si", "Si", "Si", "Si", "Si", "Si", "Si", "Si", "Si", "Si", "Si", "Si", "Si", "Si", "Si", "Si", "Si", "Si", "Si", "Si", "Si", "Si", "Si", "Si", "Si", "Si", "Si", "Si", "Si", "Si", "Si", "Si", "Si", "Si", "Si", "Si", "Si", "Si", "Si", "Si", "Si", "Si", "Si", "Si", "Si", "Si", "Si", "Si", "Si", "Si", "Si", "Si", "Si", "Si", "Si", "Si", "Si", "Si", "Si", "Si", "Si", "Si", "Si", "Si", "Si", "Si", "Si", "Si", "Si", "Si", "Si", "Si", "Si", "Si", "Si", "Si", "Si", "Si", "Si", "Si", "Si", "Sc", "Si", "Si", "Sc", "Rh", "Sc", "Si", "Rh", "Si", "Rh", "Sc", "Si", "Si", "Si", "Si", "Rh", "Sc", "Rh", "Rh", "Sc", "Sc", "Rh", "Rh", "Sc", "Rh", "Sc", "Sc", "Sc", "Sc", "Sc", "Sc", "Sc", "Sc", "Rh", "Rh", "Rh", "Rh", "Rh", "Rh", "Sc", "Sc", "Sc", "Sc", "Sc", "Sc", "Rh", "Rh", "Rh", "Rh", "Rh", "Rh"], "cartesian_positions_angstrom": [[-4.004, 7.768, -15.412], [1.743, 1.84, -15.292], [-2.127, 9.695, -15.31], [-7.302, 8.354, -15.299], [-6.621, 12.761, -15.251], [-2.666, 5.206, -15.162], [-8.543, 10.851, -15.278], [-5.406, 10.275, -15.292], [-0.669, 7.05, -15.036], [3.712, 3.752, -15.149], [-1.464, 2.453, -15.0], [0.414, 4.37, -15.01], [-10.001, 11.265, -13.41], [2.109, 3.821, -13.381], [-4.448, 5.735, -13.113], [-3.814, 9.994, -13.115], [-2.436, 7.524, -13.12], [-5.581, 8.07, -13.122], [-7.083, 10.546, -12.917], [0.342, 1.977, -12.859], [-1.436, 4.693, -12.741], [-5.47, 12.796, -12.794], [-8.311, 13.29, -12.816], [1.347, 5.777, -12.354], [-0.391, 7.35, -11.818], [-7.378, 8.18, -11.512], [-3.967, 7.829, -11.361], [0.829, 3.66, -11.219], [-6.86, 12.51, -10.914], [-9.691, 11.568, -10.752], [-8.534, 14.4, -10.666], [-0.492, 1.548, -10.608], [-3.911, 5.653, -10.277], [-3.76, 9.882, -10.15], [-0.011, 5.65, -10.177], [-7.411, 9.983, -10.029], [-9.47, 9.519, -8.916], [1.573, 2.0, -8.958], [-1.992, 5.699, -8.916], [-5.726, 5.772, -8.812], [1.871, 5.759, -8.811], [-5.575, 9.72, -8.69], [-9.659, 11.54, -7.608], [-1.936, 7.648, -7.527], [1.846, 3.821, -7.481], [-1.936, 3.841, -7.48], [-5.7, 7.704, -7.462], [-5.696, 11.604, -7.37], [-7.615, 7.71, -6.079], [-7.725, 11.554, -6.161], [-3.868, 3.833, -6.137], [-3.808, 7.686, -6.104], [-11.56, 11.521, -6.169], [-0.038, 3.851, -6.096], [-7.693, 9.616, -4.76], [-7.693, 13.462, -4.76], [-3.846, 5.77, -4.76], [-3.846, 9.616, -4.76], [0.0, 1.923, -4.76], [0.0, 5.77, -4.76], [-5.77, 5.77, -3.4], [-5.77, 9.616, -3.4], [-1.923, 1.923, -3.4], [-1.923, 5.77, -3.4], [-9.616, 9.616, -3.4], [-9.616, 13.462, -3.4], [-5.77, 7.693, -2.04], [-5.77, 11.539, -2.04], [-1.923, 3.846, -2.04], [-1.923, 7.693, -2.04], [-9.616, 11.539, -2.04], [1.923, 3.846, -2.04], [-3.846, 3.846, -0.68], [-3.846, 7.693, -0.68], [-11.539, 11.539, -0.68], [0.0, 3.846, -0.68], [-7.693, 7.693, -0.68], [-7.693, 11.539, -0.68], [-3.846, 5.77, 0.68], [-3.846, 9.616, 0.68], [0.0, 1.923, 0.68], [0.0, 5.77, 0.68], [-7.693, 9.616, 0.68], [-7.693, 13.462, 0.68], [-1.923, 1.923, 2.04], [-1.923, 5.77, 2.04], [-9.616, 9.616, 2.04], [-9.616, 13.462, 2.04], [-5.77, 5.77, 2.04], [-5.77, 9.616, 2.04], [-1.923, 3.846, 3.4], [-1.923, 7.693, 3.4], [-9.616, 11.539, 3.4], [1.923, 3.846, 3.4], [-5.77, 7.693, 3.4], [-5.77, 11.539, 3.4], [-11.539, 11.539, 4.76], [0.0, 3.846, 4.76], [-7.693, 7.693, 4.76], [-7.693, 11.539, 4.76], [-3.846, 3.846, 4.76], [-3.846, 7.693, 4.76], [-0.006, 1.881, 6.114], [0.038, 5.793, 6.047], [-7.711, 9.624, 6.131], [-7.763, 13.471, 6.217], [-3.839, 5.771, 6.111], [-3.844, 9.609, 6.133], [-1.853, 5.82, 7.371], [1.905, 5.714, 7.451], [-1.905, 9.566, 7.482], [-5.78, 9.602, 7.498], [-9.617, 9.702, 7.534], [1.788, 1.949, 7.64], [-1.332, 3.882, 8.524], [-5.747, 11.565, 8.805], [-1.62, 7.641, 8.811], [-5.715, 7.646, 8.854], [1.293, 3.921, 8.949], [-9.779, 11.516, 9.088], [-7.719, 12.294, 9.998], [-3.618, 7.504, 10.001], [-3.842, 11.376, 10.232], [-0.412, 2.122, 10.414], [-2.711, 3.956, 10.398], [-7.623, 14.589, 10.712], [-6.24, 10.351, 11.334], [1.782, 3.924, 11.252], [-1.292, 7.546, 11.541], [-3.578, 9.315, 11.592], [-9.19, 11.186, 11.618], [-3.322, 5.792, 11.795], [-0.955, 4.717, 11.867], [-5.517, 7.409, 11.922], [1.046, 6.075, 12.012], [-8.376, 8.779, 12.148], [-7.172, 12.707, 12.318], [1.363, 1.844, 12.385], [-0.956, 2.013, 13.52], [-11.098, 11.184, 13.842], [-3.375, 7.22, 13.991], [-5.775, 12.194, 14.175], [0.978, 4.008, 13.992], [-2.157, 4.628, 14.068], [-0.225, 6.602, 14.074], [-8.778, 12.84, 14.132], [-4.593, 9.747, 14.138], [-6.6, 7.905, 14.208], [-7.776, 10.405, 14.221], [-5.311, 5.317, 14.152], [-8.085, 8.152, 16.485], [-4.922, 7.539, 16.406], [-7.408, 12.686, 16.423], [-2.362, 2.37, 16.217], [0.847, 1.742, 16.196], [-1.788, 6.868, 16.345], [-6.15, 10.083, 16.45], [-3.008, 9.45, 16.395], [-9.394, 10.764, 16.326], [-0.488, 4.324, 16.288], [2.775, 3.669, 16.186], [-3.727, 4.943, 16.347], [-4.585, 9.752, 18.73], [-5.282, 5.273, 18.63], [-7.774, 10.424, 18.631], [1.155, 4.001, 18.465], [-11.029, 11.117, 18.51], [-2.066, 4.59, 18.512], [-6.488, 7.826, 18.742], [-3.357, 7.166, 18.67], [-5.796, 12.362, 18.642], [-0.788, 2.083, 18.497], [-9.156, 13.031, 18.512], [-0.137, 6.544, 18.566]]}, "structure_relaxed_in_r2scan": {"lattice_angstrom": [[3.846, 3.846, 0.0], [-11.539, 11.539, 0.0], [-3.467, 4.973, 36.093]], "species": ["Sc", "Sc", "Rh", "Sc", "Sc", "Rh", "Rh", "Rh", "Sc", "Rh", "Sc", "Rh", "Si", "Si", "Sc", "Sc", "Rh", "Rh", "Sc", "Rh", "Sc", "Rh", "Rh", "Rh", "Si", "Si", "Si", "Si", "Si", "Sc", "Si", "Si", "Si", "Si", "Si", "Si", "Si", "Si", "Si", "Si", "Si", "Si", "Si", "Si", "Si", "Si", "Si", "Si", "Si", "Si", "Si", "Si", "Si", "Si", "Si", "Si", "Si", "Si", "Si", "Si", "Si", "Si", "Si", "Si", "Si", "Si", "Si", "Si", "Si", "Si", "Si", "Si", "Si", "Si", "Si", "Si", "Si", "Si", "Si", "Si", "Si", "Si", "Si", "Si", "Si", "Si", "Si", "Si", "Si", "Si", "Si", "Si", "Si", "Si", "Si", "Si", "Si", "Si", "Si", "Si", "Si", "Si", "Si", "Si", "Si", "Si", "Si", "Si", "Si", "Si", "Si", "Si", "Si", "Si", "Si", "Si", "Si", "Si", "Si", "Si", "Si", "Si", "Si", "Sc", "Si", "Si", "Sc", "Rh", "Sc", "Si", "Rh", "Si", "Rh", "Sc", "Si", "Si", "Si", "Si", "Rh", "Sc", "Rh", "Rh", "Sc", "Sc", "Rh", "Rh", "Sc", "Rh", "Sc", "Sc", "Sc", "Sc", "Sc", "Sc", "Sc", "Sc", "Rh", "Rh", "Rh", "Rh", "Rh", "Rh", "Sc", "Sc", "Sc", "Sc", "Sc", "Sc", "Rh", "Rh", "Rh", "Rh", "Rh", "Rh"], "cartesian_positions_angstrom": [[-3.982, 7.77, -15.411], [1.758, 1.83, -15.3], [-2.112, 9.701, -15.313], [-7.279, 8.37, -15.289], [-6.611, 12.773, -15.23], [-2.657, 5.185, -15.16], [-8.522, 10.86, -15.272], [-5.376, 10.284, -15.298], [-0.647, 7.014, -15.005], [3.699, 3.776, -15.1], [-1.45, 2.447, -15.005], [0.451, 4.338, -15.058], [-9.952, 11.297, -13.402], [2.053, 3.8, -13.371], [-4.436, 5.733, -13.121], [-3.781, 9.979, -13.132], [-2.431, 7.546, -13.107], [-5.58, 8.073, -13.113], [-7.029, 10.541, -12.907], [0.352, 1.967, -12.822], [-1.463, 4.648, -12.739], [-5.485, 12.846, -12.762], [-8.324, 13.286, -12.793], [1.299, 5.767, -12.384], [-0.384, 7.374, -11.805], [-7.398, 8.15, -11.506], [-3.974, 7.822, -11.346], [0.861, 3.686, -11.178], [-6.882, 12.544, -10.913], [-9.678, 11.535, -10.719], [-8.512, 14.422, -10.616], [-0.421, 1.61, -10.556], [-3.909, 5.667, -10.282], [-3.778, 9.87, -10.158], [-0.007, 5.702, -10.175], [-7.45, 9.928, -10.028], [-9.488, 9.483, -8.891], [1.558, 2.025, -8.958], [-1.994, 5.696, -8.921], [-5.733, 5.768, -8.825], [1.879, 5.775, -8.813], [-5.596, 9.704, -8.7], [-9.681, 11.536, -7.609], [-1.938, 7.649, -7.531], [1.857, 3.839, -7.474], [-1.934, 3.848, -7.474], [-5.702, 7.696, -7.467], [-5.713, 11.569, -7.351], [-7.616, 7.71, -6.081], [-7.745, 11.547, -6.161], [-3.87, 3.836, -6.138], [-3.81, 7.685, -6.106], [-11.558, 11.52, -6.161], [-0.03, 3.853, -6.098], [-7.693, 9.616, -4.76], [-7.693, 13.462, -4.76], [-3.846, 5.77, -4.76], [-3.846, 9.616, -4.76], [0.0, 1.923, -4.76], [0.0, 5.77, -4.76], [-5.77, 5.77, -3.4], [-5.77, 9.616, -3.4], [-1.923, 1.923, -3.4], [-1.923, 5.77, -3.4], [-9.616, 9.616, -3.4], [-9.616, 13.462, -3.4], [-5.77, 7.693, -2.04], [-5.77, 11.539, -2.04], [-1.923, 3.846, -2.04], [-1.923, 7.693, -2.04], [-9.616, 11.539, -2.04], [1.923, 3.846, -2.04], [-3.846, 3.846, -0.68], [-3.846, 7.693, -0.68], [-11.539, 11.539, -0.68], [0.0, 3.846, -0.68], [-7.693, 7.693, -0.68], [-7.693, 11.539, -0.68], [-3.846, 5.77, 0.68], [-3.846, 9.616, 0.68], [0.0, 1.923, 0.68], [0.0, 5.77, 0.68], [-7.693, 9.616, 0.68], [-7.693, 13.462, 0.68], [-1.923, 1.923, 2.04], [-1.923, 5.77, 2.04], [-9.616, 9.616, 2.04], [-9.616, 13.462, 2.04], [-5.77, 5.77, 2.04], [-5.77, 9.616, 2.04], [-1.923, 3.846, 3.4], [-1.923, 7.693, 3.4], [-9.616, 11.539, 3.4], [1.923, 3.846, 3.4], [-5.77, 7.693, 3.4], [-5.77, 11.539, 3.4], [-11.539, 11.539, 4.76], [0.0, 3.846, 4.76], [-7.693, 7.693, 4.76], [-7.693, 11.539, 4.76], [-3.846, 3.846, 4.76], [-3.846, 7.693, 4.76], [-0.003, 1.88, 6.127], [0.028, 5.793, 6.046], [-7.714, 9.62, 6.12], [-7.762, 13.472, 6.213], [-3.855, 5.764, 6.106], [-3.846, 9.612, 6.125], [-1.875, 5.806, 7.356], [1.895, 5.706, 7.447], [-1.922, 9.559, 7.481], [-5.788, 9.599, 7.482], [-9.616, 9.707, 7.524], [1.797, 1.954, 7.659], [-1.333, 3.88, 8.526], [-5.762, 11.568, 8.78], [-1.684, 7.621, 8.786], [-5.741, 7.643, 8.84], [1.249, 3.931, 8.952], [-9.758, 11.506, 9.089], [-7.694, 12.338, 9.996], [-3.668, 7.519, 9.992], [-3.864, 11.376, 10.206], [-0.417, 2.138, 10.448], [-2.665, 4.004, 10.445], [-7.63, 14.607, 10.698], [-6.196, 10.425, 11.354], [1.773, 3.953, 11.248], [-1.299, 7.574, 11.482], [-3.587, 9.341, 11.537], [-9.184, 11.266, 11.558], [-3.341, 5.818, 11.864], [-0.954, 4.791, 11.887], [-5.531, 7.42, 11.932], [1.038, 6.113, 12.014], [-8.37, 8.848, 12.078], [-7.215, 12.727, 12.329], [1.408, 1.871, 12.399], [-0.961, 2.065, 13.481], [-11.116, 11.213, 13.812], [-3.336, 7.196, 14.037], [-5.749, 12.159, 14.1], [1.012, 4.048, 13.987], [-2.133, 4.65, 14.095], [-0.193, 6.618, 14.094], [-8.758, 12.833, 14.165], [-4.568, 9.727, 14.114], [-6.583, 7.892, 14.228], [-7.784, 10.384, 14.206], [-5.296, 5.282, 14.119], [-8.084, 8.132, 16.482], [-4.92, 7.516, 16.414], [-7.373, 12.69, 16.411], [-2.339, 2.366, 16.227], [0.88, 1.741, 16.186], [-1.762, 6.867, 16.376], [-6.16, 10.075, 16.445], [-3.007, 9.427, 16.412], [-9.357, 10.765, 16.351], [-0.458, 4.32, 16.294], [2.811, 3.665, 16.209], [-3.704, 4.933, 16.372], [-4.591, 9.739, 18.739], [-5.268, 5.26, 18.648], [-7.762, 10.399, 18.651], [1.186, 3.993, 18.486], [-11.0, 11.129, 18.524], [-2.046, 4.574, 18.541], [-6.489, 7.807, 18.756], [-3.35, 7.154, 18.691], [-5.798, 12.354, 18.651], [-0.756, 2.081, 18.511], [-9.108, 13.021, 18.529], [-0.118, 6.528, 18.59]]}}, {"contact_face": "(110)", "contact_strains_percent": [5.4, -3.7], "area_angstrom2": 74.0, "formula": "Rh28Sc28Si88", "electron_barrier_eV": 0.25, "hole_barrier_eV": 0.87, "interface_energy_J_per_m2": 0.46, "k_mesh": [6, 2, 1], "largest_force_eV_per_angstrom": 0.058, "relaxation_settled": true, "thickest_mixed_layer_angstrom": 2.8, "contact_atoms": 56, "contact_atoms_over_3.6_angstrom_from_the_semiconductors": 22, "structure_from_the_learned_potential": {"lattice_angstrom": [[3.846, 3.846, 0.0], [-11.539, 7.693, 0.0], [6.934, -1.509, 35.707]], "species": ["Sc", "Sc", "Rh", "Rh", "Sc", "Rh", "Rh", "Sc", "Sc", "Rh", "Si", "Si", "Rh", "Si", "Rh", "Sc", "Sc", "Si", "Si", "Rh", "Si", "Sc", "Rh", "Si", "Si", "Si", "Si", "Si", "Si", "Si", "Si", "Si", "Si", "Si", "Si", "Si", "Si", "Si", "Si", "Si", "Si", "Si", "Si", "Si", "Si", "Si", "Si", "Si", "Si", "Si", "Si", "Si", "Si", "Si", "Si", "Si", "Si", "Si", "Si", "Si", "Si", "Si", "Si", "Si", "Si", "Si", "Si", "Si", "Si", "Si", "Si", "Si", "Si", "Si", "Si", "Si", "Si", "Si", "Si", "Si", "Si", "Si", "Si", "Si", "Si", "Si", "Si", "Si", "Si", "Si", "Si", "Si", "Si", "Si", "Si", "Si", "Si", "Si", "Sc", "Si", "Si", "Si", "Si", "Rh", "Sc", "Si", "Sc", "Sc", "Si", "Rh", "Sc", "Rh", "Rh", "Si", "Rh", "Sc", "Rh", "Sc", "Rh", "Sc", "Rh", "Rh", "Sc", "Sc", "Sc", "Sc", "Sc", "Sc", "Sc", "Rh", "Rh", "Rh", "Rh", "Rh", "Sc", "Sc", "Sc", "Sc", "Sc", "Rh", "Rh", "Rh", "Rh", "Rh"], "cartesian_positions_angstrom": [[0.038, 6.271, -14.47], [-6.118, 7.794, -14.374], [-4.941, 5.059, -14.334], [-7.176, 10.393, -14.243], [-3.111, 7.06, -14.257], [-2.004, 4.445, -14.29], [-7.986, 5.875, -14.215], [-0.581, 1.816, -14.087], [-9.159, 8.523, -14.086], [1.659, 3.548, -13.379], [-0.429, 4.356, -12.531], [-3.458, 4.484, -12.328], [-2.536, 2.33, -12.19], [-7.858, 11.244, -12.122], [-1.5, 6.685, -12.156], [-5.684, 9.627, -11.977], [-5.742, 5.871, -11.946], [-7.727, 7.764, -11.75], [-3.695, 7.739, -11.587], [-9.957, 8.92, -11.445], [-0.554, 1.993, -10.85], [1.448, 3.846, -10.493], [-1.539, 4.201, -10.447], [-7.788, 9.664, -10.258], [-3.64, 5.804, -10.236], [-0.068, 6.12, -10.193], [-7.648, 5.839, -10.078], [-9.704, 9.435, -8.932], [-5.645, 5.764, -8.877], [-5.814, 9.63, -8.873], [-1.921, 2.038, -8.866], [-1.891, 5.879, -8.697], [1.897, 3.797, -7.581], [-5.754, 7.696, -7.526], [-9.626, 7.65, -7.455], [-1.883, 3.886, -7.427], [-5.765, 3.94, -7.415], [3.807, 3.837, -6.151], [-3.864, 7.709, -6.113], [-7.674, 7.687, -6.133], [0.044, 3.844, -6.117], [-3.83, 3.851, -6.1], [0.0, 1.923, -4.76], [-7.693, 5.77, -4.76], [-7.693, 9.616, -4.76], [0.0, 5.77, -4.76], [-3.846, 5.77, -4.76], [-5.77, 9.616, -3.4], [-1.923, 5.77, -3.4], [-5.77, 5.77, -3.4], [1.923, 1.923, -3.4], [-1.923, 1.923, -3.4], [-9.616, 7.693, -2.04], [-1.923, 7.693, -2.04], [-5.77, 7.693, -2.04], [1.923, 3.846, -2.04], [-1.923, 3.846, -2.04], [-3.846, 7.693, -0.68], [0.0, 3.846, -0.68], [-3.846, 3.846, -0.68], [-7.693, 7.693, -0.68], [3.846, 3.846, -0.68], [-7.693, 5.77, 0.68], [0.0, 5.77, 0.68], [-3.846, 5.77, 0.68], [-7.693, 9.616, 0.68], [0.0, 1.923, 0.68], [-1.923, 5.77, 2.04], [1.923, 1.923, 2.04], [-1.923, 1.923, 2.04], [-5.77, 5.77, 2.04], [-5.77, 9.616, 2.04], [-1.923, 7.693, 3.4], [1.923, 3.846, 3.4], [-1.923, 3.846, 3.4], [-5.77, 7.693, 3.4], [-9.616, 7.693, 3.4], [0.0, 3.846, 4.76], [-7.693, 7.693, 4.76], [3.846, 3.846, 4.76], [-3.846, 3.846, 4.76], [-3.846, 7.693, 4.76], [0.013, 5.773, 6.169], [-7.721, 9.608, 6.132], [-0.036, 1.937, 6.1], [-3.844, 5.757, 6.104], [-7.652, 5.771, 6.104], [-5.745, 9.571, 7.4], [-1.952, 5.741, 7.48], [-5.732, 5.766, 7.488], [1.84, 1.923, 7.478], [-1.881, 1.949, 7.562], [-9.663, 7.605, 8.772], [-1.999, 7.678, 8.82], [-5.659, 7.694, 8.836], [1.91, 3.838, 8.908], [-1.904, 3.906, 8.996], [-7.682, 8.016, 9.93], [0.089, 1.826, 10.106], [-3.959, 3.531, 10.169], [-7.501, 10.443, 10.259], [-3.827, 7.972, 10.289], [0.029, 4.698, 10.33], [2.173, 3.857, 11.25], [-2.336, 5.977, 11.665], [-8.398, 6.311, 11.565], [-5.72, 7.401, 12.32], [-8.707, 9.016, 12.407], [-4.586, 4.495, 12.425], [-10.55, 7.072, 12.417], [-2.78, 2.381, 12.4], [-0.624, 3.895, 12.445], [-6.934, 4.776, 12.481], [-0.133, 1.491, 12.862], [-0.762, 6.639, 14.436], [-8.735, 6.248, 14.448], [-6.92, 8.294, 14.613], [-2.651, 4.74, 14.61], [-9.996, 8.988, 14.728], [0.52, 4.0, 14.676], [-3.86, 7.294, 14.71], [-1.447, 2.118, 14.763], [-8.014, 10.89, 14.799], [-5.745, 5.485, 14.825], [-3.103, 2.486, 16.915], [0.038, 1.707, 16.966], [-2.296, 7.053, 16.946], [-5.317, 7.847, 16.918], [-8.384, 8.552, 16.918], [-1.14, 4.387, 16.897], [1.946, 3.62, 16.927], [-4.205, 5.124, 16.976], [-7.262, 5.929, 16.988], [-6.448, 10.524, 16.92], [0.376, 3.988, 19.172], [-8.056, 10.924, 19.09], [-2.63, 4.794, 19.19], [-5.753, 5.554, 19.37], [-8.78, 6.287, 19.182], [-1.528, 2.042, 19.165], [-9.987, 8.981, 19.138], [-0.733, 6.718, 19.208], [-3.805, 7.463, 19.271], [-6.82, 8.251, 19.182]]}, "structure_relaxed_in_r2scan": {"lattice_angstrom": [[3.846, 3.846, 0.0], [-11.539, 7.693, 0.0], [6.991, -1.524, 35.711]], "species": ["Sc", "Sc", "Rh", "Rh", "Sc", "Rh", "Rh", "Sc", "Sc", "Rh", "Si", "Si", "Rh", "Si", "Rh", "Sc", "Sc", "Si", "Si", "Rh", "Si", "Sc", "Rh", "Si", "Si", "Si", "Si", "Si", "Si", "Si", "Si", "Si", "Si", "Si", "Si", "Si", "Si", "Si", "Si", "Si", "Si", "Si", "Si", "Si", "Si", "Si", "Si", "Si", "Si", "Si", "Si", "Si", "Si", "Si", "Si", "Si", "Si", "Si", "Si", "Si", "Si", "Si", "Si", "Si", "Si", "Si", "Si", "Si", "Si", "Si", "Si", "Si", "Si", "Si", "Si", "Si", "Si", "Si", "Si", "Si", "Si", "Si", "Si", "Si", "Si", "Si", "Si", "Si", "Si", "Si", "Si", "Si", "Si", "Si", "Si", "Si", "Si", "Si", "Sc", "Si", "Si", "Si", "Si", "Rh", "Sc", "Si", "Sc", "Sc", "Si", "Rh", "Sc", "Rh", "Rh", "Si", "Rh", "Sc", "Rh", "Sc", "Rh", "Sc", "Rh", "Rh", "Sc", "Sc", "Sc", "Sc", "Sc", "Sc", "Sc", "Rh", "Rh", "Rh", "Rh", "Rh", "Sc", "Sc", "Sc", "Sc", "Sc", "Rh", "Rh", "Rh", "Rh", "Rh"], "cartesian_positions_angstrom": [[0.005, 6.264, -14.49], [-6.157, 7.782, -14.338], [-4.954, 5.064, -14.326], [-7.193, 10.376, -14.258], [-3.138, 7.092, -14.244], [-2.037, 4.45, -14.301], [-8.034, 5.871, -14.297], [-0.629, 1.834, -14.155], [-9.182, 8.503, -14.076], [1.692, 3.514, -13.321], [-0.425, 4.33, -12.554], [-3.498, 4.486, -12.361], [-2.541, 2.321, -12.214], [-7.783, 11.273, -12.16], [-1.499, 6.676, -12.14], [-5.634, 9.612, -11.991], [-5.759, 5.877, -11.905], [-7.695, 7.766, -11.728], [-3.69, 7.72, -11.536], [-9.908, 8.904, -11.347], [-0.517, 2.035, -10.902], [1.501, 3.887, -10.528], [-1.571, 4.201, -10.476], [-7.763, 9.706, -10.28], [-3.63, 5.78, -10.253], [-0.079, 6.127, -10.214], [-7.646, 5.849, -10.041], [-9.701, 9.454, -8.923], [-5.639, 5.754, -8.859], [-5.82, 9.648, -8.858], [-1.914, 2.056, -8.898], [-1.872, 5.851, -8.689], [1.907, 3.803, -7.584], [-5.756, 7.699, -7.53], [-9.614, 7.67, -7.444], [-1.892, 3.873, -7.413], [-5.778, 3.923, -7.415], [3.81, 3.838, -6.154], [-3.871, 7.709, -6.111], [-7.669, 7.687, -6.126], [0.05, 3.841, -6.122], [-3.841, 3.845, -6.095], [0.0, 1.923, -4.76], [-7.693, 5.77, -4.76], [-7.693, 9.616, -4.76], [0.0, 5.77, -4.76], [-3.846, 5.77, -4.76], [-5.77, 9.616, -3.4], [-1.923, 5.77, -3.4], [-5.77, 5.77, -3.4], [1.923, 1.923, -3.4], [-1.923, 1.923, -3.4], [-9.616, 7.693, -2.04], [-1.923, 7.693, -2.04], [-5.77, 7.693, -2.04], [1.923, 3.846, -2.04], [-1.923, 3.846, -2.04], [-3.846, 7.693, -0.68], [0.0, 3.846, -0.68], [-3.846, 3.846, -0.68], [-7.693, 7.693, -0.68], [3.846, 3.846, -0.68], [-7.693, 5.77, 0.68], [0.0, 5.77, 0.68], [-3.846, 5.77, 0.68], [-7.693, 9.616, 0.68], [0.0, 1.923, 0.68], [-1.923, 5.77, 2.04], [1.923, 1.923, 2.04], [-1.923, 1.923, 2.04], [-5.77, 5.77, 2.04], [-5.77, 9.616, 2.04], [-1.923, 7.693, 3.4], [1.923, 3.846, 3.4], [-1.923, 3.846, 3.4], [-5.77, 7.693, 3.4], [-9.616, 7.693, 3.4], [0.0, 3.846, 4.76], [-7.693, 7.693, 4.76], [3.846, 3.846, 4.76], [-3.846, 3.846, 4.76], [-3.846, 7.693, 4.76], [-0.0, 5.773, 6.172], [-7.719, 9.608, 6.127], [-0.033, 1.932, 6.111], [-3.85, 5.759, 6.1], [-7.656, 5.775, 6.109], [-5.751, 9.58, 7.41], [-1.969, 5.742, 7.494], [-5.732, 5.777, 7.494], [1.858, 1.943, 7.477], [-1.898, 1.92, 7.556], [-9.697, 7.62, 8.788], [-2.004, 7.684, 8.822], [-5.665, 7.712, 8.844], [1.902, 3.826, 8.931], [-1.909, 3.892, 9.003], [-7.701, 8.076, 9.913], [0.07, 1.844, 10.066], [-3.965, 3.46, 10.15], [-7.587, 10.462, 10.213], [-3.825, 8.03, 10.283], [0.001, 4.716, 10.343], [2.132, 3.867, 11.261], [-2.304, 6.145, 11.856], [-8.425, 6.323, 11.53], [-5.664, 7.382, 12.297], [-8.711, 8.992, 12.404], [-4.515, 4.558, 12.378], [-10.569, 7.086, 12.381], [-2.792, 2.389, 12.406], [-0.659, 3.881, 12.461], [-6.891, 4.878, 12.439], [-0.15, 1.494, 12.816], [-0.738, 6.618, 14.453], [-8.758, 6.219, 14.42], [-6.932, 8.267, 14.586], [-2.642, 4.716, 14.625], [-9.997, 8.993, 14.708], [0.533, 3.976, 14.657], [-3.833, 7.279, 14.674], [-1.436, 2.08, 14.748], [-8.01, 10.9, 14.76], [-5.736, 5.445, 14.776], [-3.08, 2.477, 16.924], [0.053, 1.699, 16.95], [-2.289, 7.045, 16.935], [-5.321, 7.816, 16.884], [-8.38, 8.543, 16.888], [-1.122, 4.385, 16.886], [1.968, 3.614, 16.917], [-4.199, 5.107, 16.964], [-7.258, 5.899, 16.938], [-6.445, 10.509, 16.894], [0.399, 3.988, 19.148], [-8.036, 10.92, 19.09], [-2.635, 4.778, 19.173], [-5.755, 5.537, 19.36], [-8.768, 6.274, 19.15], [-1.5, 2.035, 19.161], [-9.968, 8.986, 19.131], [-0.726, 6.703, 19.208], [-3.793, 7.441, 19.233], [-6.82, 8.232, 19.147]]}}], "notes_on_the_results": {"notes": ["the chemical potentials given are in the middle of the range that the two crystals allow; the search could add or remove atoms at those, as if from a reservoir, and the interface energy includes what that gained; had the two crystals been their only source, with pure elements left over, the same cells would give about 0.5 J/m², or less if those elements reacted in turn", "at electron barriers under 0.11 eV the Fermi level is inside r²SCAN's own conduction band, whose electrons may hold the barrier up", "in all of its cells the two crystals have mixed, so the interface isn't abrupt: the barrier there is that of the mixed layer found, and not of the contact's own crystal and face, and the interface energy includes the heat of that reaction, as far as this thin cell and short search let it go"]}, "run_times": ["structure search with the learned potential PET-MAD, 6 runs (144 to 213 atoms): 587 to 1,114 s each on 16 vCPUs (AMD EPYC).", "r²SCAN relaxation in our DFT code, 3 runs (144 to 174 atoms): 130 to 236 s each on 16 vCPUs (AMD EPYC).", "r²SCAN single point in our DFT code (174 atoms): 443 s on 16 vCPUs (AMD EPYC).", "r²SCAN single point in our DFT code, 2 runs (144 to 174 atoms): 99 to 159 s each on 16 vCPUs (AMD EPYC)."]}